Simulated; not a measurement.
{"formula": "La8Ga2Ge", "space_group": "C2/m", "property": "Bader charges", "method": {"name": "r²SCAN, with Bader's analysis of the density", "program": "our DFT code", "known_error": "In our tests on over 100 crystals, our DFT code's and VASP's mean charges of an element differed by 0.01 e in the median, and by about 0.3 e at most, in perchlorates, where our DFT code's match a calculation with all the electrons."}, "notes": ["Sites are numbered by element in the order of the structure's list, and are given only where an element's atoms differ by 0.05 e or more.", "A Bader charge is not an oxidation state: in a salt it's usually smaller, and in an alloy it also counts how the atoms share the space.", "Our own script averages the atoms' charges, and gives any maximum of the density on a bond between two like atoms of a non-metal or metalloid to those atoms.", "Electrons between the atoms, as in an electride, count as an atom's unless the density has a maximum there."], "values": {"mean_charges_e": {"La": 0.69, "Ga": -1.79, "Ge": -1.95}, "charges_of_unlike_sites_e": {"La1": 0.42, "La2": 0.89, "La3": 0.68, "La4": 0.77}, "mean_basin_volumes_Å3": {"La": 29.6, "Ga": 33.8, "Ge": 33.8}}, "structure": {"cell": {"a": 19.143, "b": 5.185, "c": 7.232, "beta": 109.54}, "sites": [["La", "4i", 0.0894, 0, 0.4613], ["La", "4i", 0.1591, 0, 0.9706], ["La", "4i", 0.2916, 0, 0.6859], ["La", "4i", 0.4944, 0, 0.2326], ["Ga", "4i", 0.3279, 0, 0.2806], ["Ge", "2a", 0, 0, 0]], "relaxed_in": "r²SCAN", "starting_structure": "a calculated one from the Alexandria database"}, "ground_state": {"method": "r²SCAN", "program": "our DFT code", "energy_above_hull_meV_per_atom": 62, "magnetic_order": "none"}, "run_times": {"this_property": ["Our DFT code, r²SCAN single point with Bader charges (11 atoms, 315 k-points): 22 s on 16 vCPUs (AMD EPYC)."]}}